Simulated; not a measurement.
{"series": "Ions by the loss of X from SbMe2X, in the gas", "what_changes": "the ligand X", "about": "These values are gathered from the members' own records, and the series may have further members that aren't given here. A pair of members is compared in the methods that have both. The methods disagree on it if two put it in opposite orders, each by more than any stated margin, and it's otherwise too close to tell if one is within that margin. Signs are counted likewise. A percentage is null where the mean size is within the margin. Agreement between methods doesn't show that they're right.", "quantities": [{"quantity": "the threshold at 0 K of dissociative attachment, with the electron on what is lost, in eV", "methods_and_checks": ["A threshold is the least energy that an electron has to bring for the parts at rest, with no barrier or resonance calculated, and a negative one means that the step gives out energy. Single points in PySCF, in a triple-zeta basis with diffuse functions (quadruple zeta for CCSD(T)), on ωB97X-D3(BJ) structures, with a shared spin–orbit shift and, unless the value is vertical, zero-point energy. A member may never have been made. Each ion has the lowest form that any start reached. Other isomers weren't searched for, and may lie lower. Thresholds of attachment aren't checked against measurements."], "members": [{"member": "e⁻ + SbHMe2 → SbMe2 + H⁻ (X = H)", "ωB97M-V": 2.03, "PBE0-D3(BJ)": 2.13, "r²SCAN-D4": 2.05, "B2GP-PLYP-D3(BJ)": 2.21, "CCSD(T)": 2.08}, {"member": "e⁻ + SbMe3 → SbMe2 + CH3⁻ (X = Me)", "ωB97M-V": 2.45, "PBE0-D3(BJ)": 2.53, "r²SCAN-D4": 2.42, "B2GP-PLYP-D3(BJ)": 2.49, "CCSD(T)": 2.44}, {"member": "e⁻ + SbMe2(iPr) → SbMe2 + iPr⁻ (X = iPr, isopropyl)", "ωB97M-V": 2.52, "PBE0-D3(BJ)": 2.55, "r²SCAN-D4": 2.4, "B2GP-PLYP-D3(BJ)": 2.56, "CCSD(T)": 2.51}, {"member": "e⁻ + SbMe2(tBu) → SbMe2 + tBu⁻ (X = tBu, tert-butyl)", "ωB97M-V": 2.29, "PBE0-D3(BJ)": 2.27, "r²SCAN-D4": 2.09, "B2GP-PLYP-D3(BJ)": 2.3, "CCSD(T)": 2.23}, {"member": "e⁻ + SbMe2Ph → SbMe2 + Ph⁻ (X = Ph)", "ωB97M-V": 1.84, "PBE0-D3(BJ)": 1.97, "r²SCAN-D4": 1.85, "B2GP-PLYP-D3(BJ)": 1.96, "CCSD(T)": 1.89}, {"member": "e⁻ + SbMe2(NCO) → SbMe2 + NCO⁻ (X = NCO, isocyanato)", "ωB97M-V": 0.01, "PBE0-D3(BJ)": 0.08, "r²SCAN-D4": 0.05, "B2GP-PLYP-D3(BJ)": 0.04, "CCSD(T)": -0.02}, {"member": "e⁻ + SbMe2(NHMe) → SbMe2 + NHMe⁻ (X = NHMe, methylamido)", "ωB97M-V": 2.09, "PBE0-D3(BJ)": 2.11, "r²SCAN-D4": 2.01, "B2GP-PLYP-D3(BJ)": 2.12, "CCSD(T)": 2.1}, {"member": "e⁻ + SbMe2(NHtBu) → SbMe2 + NHtBu⁻ (X = NHtBu, tert-butylamido)", "ωB97M-V": 1.81, "PBE0-D3(BJ)": 1.84, "r²SCAN-D4": 1.69, "B2GP-PLYP-D3(BJ)": 1.83, "CCSD(T)": 1.78}, {"member": "e⁻ + SbMe2(NEtMe) → SbMe2 + NEtMe⁻ (X = NEtMe, ethylmethylamido)", "ωB97M-V": 1.62, "PBE0-D3(BJ)": 1.6, "r²SCAN-D4": 1.45, "B2GP-PLYP-D3(BJ)": 1.66, "CCSD(T)": 1.66}, {"member": "e⁻ + SbMe2(NEt2) → SbMe2 + NEt2⁻ (X = NEt2, diethylamido)", "ωB97M-V": 1.51, "PBE0-D3(BJ)": 1.49, "r²SCAN-D4": 1.32, "B2GP-PLYP-D3(BJ)": 1.55, "CCSD(T)": 1.53}, {"member": "e⁻ + SbMe2(NiPr2) → SbMe2 + NiPr2⁻ (X = NiPr2, diisopropylamido)", "ωB97M-V": 1.46, "PBE0-D3(BJ)": 1.45, "r²SCAN-D4": 1.26, "B2GP-PLYP-D3(BJ)": 1.48}, {"member": "e⁻ + SbMe2(OiPr) → SbMe2 + OiPr⁻ (X = OiPr, isopropoxo)", "ωB97M-V": 1.28, "PBE0-D3(BJ)": 1.25, "r²SCAN-D4": 1.18, "B2GP-PLYP-D3(BJ)": 1.31, "CCSD(T)": 1.32}, {"member": "e⁻ + SbMe2(OSiMe3) → SbMe2 + OSiMe3⁻ (X = OSiMe3, trimethylsiloxo)", "ωB97M-V": 0.8, "PBE0-D3(BJ)": 0.83, "r²SCAN-D4": 0.75, "B2GP-PLYP-D3(BJ)": 0.85, "CCSD(T)": 0.79}, {"member": "e⁻ + SbMe2(SMe) → SbMe2 + SMe⁻ (X = SMe, methanethiolato)", "ωB97M-V": 0.72, "PBE0-D3(BJ)": 0.83, "r²SCAN-D4": 0.75, "B2GP-PLYP-D3(BJ)": 0.81, "CCSD(T)": 0.74}], "agreement": {"margin": 0.05, "all methods": {"on_each_member's_sign": {"agree": 13, "disagree": 0, "too_close_to_tell": 1}, "on_each_pair's_order": {"agree": 85, "disagree": 1, "too_close_to_tell": 5}}, "PBE0-D3(BJ) against ωB97M-V": {"on_each_member's_sign": {"agree": 13, "disagree": 0, "too_close_to_tell": 1}, "on_each_pair's_order": {"agree": 86, "disagree": 0, "too_close_to_tell": 5}, "mean_difference": 0.0357, "mean_absolute_difference_as_percent_of_the_mean_size": 3.1, "mean_absolute_difference_in_changes_between_members_as_percent_of_their_mean_size": 7.7}, "r²SCAN-D4 against ωB97M-V": {"on_each_member's_sign": {"agree": 13, "disagree": 0, "too_close_to_tell": 1}, "on_each_pair's_order": {"agree": 85, "disagree": 0, "too_close_to_tell": 6}, "mean_difference": -0.0829, "mean_absolute_difference_as_percent_of_the_mean_size": 6.1, "mean_absolute_difference_in_changes_between_members_as_percent_of_their_mean_size": 12.7}, "B2GP-PLYP-D3(BJ) against ωB97M-V": {"on_each_member's_sign": {"agree": 13, "disagree": 0, "too_close_to_tell": 1}, "on_each_pair's_order": {"agree": 87, "disagree": 1, "too_close_to_tell": 3}, "mean_difference": 0.0529, "mean_absolute_difference_as_percent_of_the_mean_size": 3.3, "mean_absolute_difference_in_changes_between_members_as_percent_of_their_mean_size": 5.6}, "CCSD(T) against ωB97M-V": {"on_each_member's_sign": {"agree": 12, "disagree": 0, "too_close_to_tell": 1}, "on_each_pair's_order": {"agree": 75, "disagree": 0, "too_close_to_tell": 3}, "mean_difference": 0.00615, "mean_absolute_difference_as_percent_of_the_mean_size": 1.8, "mean_absolute_difference_in_changes_between_members_as_percent_of_their_mean_size": 4.7}}}, {"quantity": "the threshold at 0 K of dissociative ionisation, in eV", "methods_and_checks": ["A threshold is the least energy that an electron has to bring for the parts at rest, with no barrier or resonance calculated, and a negative one means that the step gives out energy. Single points in PySCF, in a triple-zeta basis with diffuse functions (quadruple zeta for CCSD(T)), on ωB97X-D3(BJ) structures, with a shared spin–orbit shift and, unless the value is vertical, zero-point energy. A member may never have been made. Each ion has the lowest form that any start reached. Other isomers weren't searched for, and may lie lower. The check that follows covers only the members that are marked as within it. On 16 measured thresholds of dissociative ionisation (of halomethanes, three hydrides and three carbonyls), ωB97M-V is off by a mean of 0.25 eV (2.1%), which passes the limit of 3% that was set beforehand, as do its trends."], "members": [{"member": "e⁻ + SbHMe2 → SbMe2⁺ + H + 2 e⁻ (X = H)", "ωB97M-V": 10.26, "PBE0-D3(BJ)": 10.23, "r²SCAN-D4": 10.34, "B2GP-PLYP-D3(BJ)": 10.2, "CCSD(T)": 10.29}, {"member": "e⁻ + SbMe3 → SbMe2⁺ + CH3 + 2 e⁻ (X = Me)", "ωB97M-V": 9.98, "PBE0-D3(BJ)": 9.97, "r²SCAN-D4": 9.89, "B2GP-PLYP-D3(BJ)": 9.91, "CCSD(T)": 9.99}, {"member": "e⁻ + SbMe2(iPr) → SbMe2⁺ + iPr + 2 e⁻ (X = iPr, isopropyl)", "ωB97M-V": 9.7, "PBE0-D3(BJ)": 9.66, "r²SCAN-D4": 9.58, "B2GP-PLYP-D3(BJ)": 9.69, "CCSD(T)": 9.77}, {"member": "e⁻ + SbMe2(tBu) → SbMe2⁺ + tBu + 2 e⁻ (X = tBu, tert-butyl)", "ωB97M-V": 9.63, "PBE0-D3(BJ)": 9.55, "r²SCAN-D4": 9.46, "B2GP-PLYP-D3(BJ)": 9.63, "CCSD(T)": 9.71}, {"member": "e⁻ + SbMe2Ph → SbMe2⁺ + Ph + 2 e⁻ (X = Ph)", "ωB97M-V": 10.44, "PBE0-D3(BJ)": 10.4, "r²SCAN-D4": 10.31, "B2GP-PLYP-D3(BJ)": 10.5, "CCSD(T)": 10.49}, {"member": "e⁻ + SbMe2(NCO) → SbMe2⁺ + NCO + 2 e⁻ (X = NCO, isocyanato)", "ωB97M-V": 10.96, "PBE0-D3(BJ)": 11.0, "r²SCAN-D4": 11.01, "B2GP-PLYP-D3(BJ)": 11.11, "CCSD(T)": 11.05}, {"member": "e⁻ + SbMe2(NHMe) → SbMe2⁺ + NHMe + 2 e⁻ (X = NHMe, methylamido)", "ωB97M-V": 9.95, "PBE0-D3(BJ)": 9.89, "r²SCAN-D4": 9.87, "B2GP-PLYP-D3(BJ)": 9.96, "CCSD(T)": 10.03}, {"member": "e⁻ + SbMe2(NHtBu) → SbMe2⁺ + NHtBu + 2 e⁻ (X = NHtBu, tert-butylamido)", "ωB97M-V": 10.02, "PBE0-D3(BJ)": 9.96, "r²SCAN-D4": 9.93, "B2GP-PLYP-D3(BJ)": 10.03, "CCSD(T)": 10.09}, {"member": "e⁻ + SbMe2(NEtMe) → SbMe2⁺ + NEtMe + 2 e⁻ (X = NEtMe, ethylmethylamido)", "ωB97M-V": 9.66, "PBE0-D3(BJ)": 9.61, "r²SCAN-D4": 9.56, "B2GP-PLYP-D3(BJ)": 9.7, "CCSD(T)": 9.77}, {"member": "e⁻ + SbMe2(NEt2) → SbMe2⁺ + NEt2 + 2 e⁻ (X = NEt2, diethylamido)", "ωB97M-V": 9.65, "PBE0-D3(BJ)": 9.59, "r²SCAN-D4": 9.53, "B2GP-PLYP-D3(BJ)": 9.7, "CCSD(T)": 9.76}, {"member": "e⁻ + SbMe2(NiPr2) → SbMe2⁺ + NiPr2 + 2 e⁻ (X = NiPr2, diisopropylamido)", "ωB97M-V": 9.67, "PBE0-D3(BJ)": 9.6, "r²SCAN-D4": 9.52, "B2GP-PLYP-D3(BJ)": 9.7}, {"member": "e⁻ + SbMe2(OiPr) → SbMe2⁺ + OiPr + 2 e⁻ (X = OiPr, isopropoxo)", "ωB97M-V": 10.48, "PBE0-D3(BJ)": 10.39, "r²SCAN-D4": 10.46, "B2GP-PLYP-D3(BJ)": 10.56, "CCSD(T)": 10.64}, {"member": "e⁻ + SbMe2(OSiMe3) → SbMe2⁺ + OSiMe3 + 2 e⁻ (X = OSiMe3, trimethylsiloxo)", "ωB97M-V": 11.17, "PBE0-D3(BJ)": 11.08, "r²SCAN-D4": 11.13, "B2GP-PLYP-D3(BJ)": 11.29, "CCSD(T)": 11.33}, {"member": "e⁻ + SbMe2(SMe) → SbMe2⁺ + SMe + 2 e⁻ (X = SMe, methanethiolato)", "ωB97M-V": 9.99, "PBE0-D3(BJ)": 10.04, "r²SCAN-D4": 10.06, "B2GP-PLYP-D3(BJ)": 10.01, "CCSD(T)": 10.03}], "agreement": {"margin": 0.05, "all methods": {"on_each_member's_sign": {"agree": 14, "disagree": 0}, "on_each_pair's_order": {"agree": 75, "disagree": 1, "too_close_to_tell": 15}}, "PBE0-D3(BJ) against ωB97M-V": {"on_each_member's_sign": {"agree": 14, "disagree": 0}, "on_each_pair's_order": {"agree": 76, "disagree": 0, "too_close_to_tell": 15}, "mean_difference": -0.0421, "mean_absolute_difference_as_percent_of_the_mean_size": 0.5, "mean_absolute_difference_in_changes_between_members_as_percent_of_their_mean_size": 8.6}, "r²SCAN-D4 against ωB97M-V": {"on_each_member's_sign": {"agree": 14, "disagree": 0}, "on_each_pair's_order": {"agree": 75, "disagree": 0, "too_close_to_tell": 16}, "mean_difference": -0.065, "mean_absolute_difference_as_percent_of_the_mean_size": 0.9, "mean_absolute_difference_in_changes_between_members_as_percent_of_their_mean_size": 16.8}, "B2GP-PLYP-D3(BJ) against ωB97M-V": {"on_each_member's_sign": {"agree": 14, "disagree": 0}, "on_each_pair's_order": {"agree": 76, "disagree": 0, "too_close_to_tell": 15}, "mean_difference": 0.0307, "mean_absolute_difference_as_percent_of_the_mean_size": 0.5, "mean_absolute_difference_in_changes_between_members_as_percent_of_their_mean_size": 12.7}, "CCSD(T) against ωB97M-V": {"on_each_member's_sign": {"agree": 13, "disagree": 0}, "on_each_pair's_order": {"agree": 67, "disagree": 0, "too_close_to_tell": 11}, "mean_difference": 0.0815, "mean_absolute_difference_as_percent_of_the_mean_size": 0.8, "mean_absolute_difference_in_changes_between_members_as_percent_of_their_mean_size": 9.4}}}, {"quantity": "the threshold at 0 K of dissociative attachment, with the electron on what remains, in eV", "methods_and_checks": ["A threshold is the least energy that an electron has to bring for the parts at rest, with no barrier or resonance calculated, and a negative one means that the step gives out energy. Single points in PySCF, in a triple-zeta basis with diffuse functions (quadruple zeta for CCSD(T)), on ωB97X-D3(BJ) structures, with a shared spin–orbit shift and, unless the value is vertical, zero-point energy. A member may never have been made. Each ion has the lowest form that any start reached. Other isomers weren't searched for, and may lie lower. Thresholds of attachment aren't checked against measurements."], "members": [{"member": "e⁻ + SbHMe2 → SbMe2⁻ + H (X = H)", "ωB97M-V": 1.95, "PBE0-D3(BJ)": 1.93, "r²SCAN-D4": 1.97, "B2GP-PLYP-D3(BJ)": 1.92, "CCSD(T)": 1.9}, {"member": "e⁻ + SbMe3 → SbMe2⁻ + CH3 (X = Me)", "ωB97M-V": 1.67, "PBE0-D3(BJ)": 1.68, "r²SCAN-D4": 1.52, "B2GP-PLYP-D3(BJ)": 1.64, "CCSD(T)": 1.6}, {"member": "e⁻ + SbMe2(iPr) → SbMe2⁻ + iPr (X = iPr, isopropyl)", "ωB97M-V": 1.39, "PBE0-D3(BJ)": 1.37, "r²SCAN-D4": 1.21, "B2GP-PLYP-D3(BJ)": 1.42, "CCSD(T)": 1.38}, {"member": "e⁻ + SbMe2(tBu) → SbMe2⁻ + tBu (X = tBu, tert-butyl)", "ωB97M-V": 1.31, "PBE0-D3(BJ)": 1.25, "r²SCAN-D4": 1.09, "B2GP-PLYP-D3(BJ)": 1.36, "CCSD(T)": 1.32}, {"member": "e⁻ + SbMe2Ph → SbMe2⁻ + Ph (X = Ph)", "ωB97M-V": 2.13, "PBE0-D3(BJ)": 2.1, "r²SCAN-D4": 1.94, "B2GP-PLYP-D3(BJ)": 2.23, "CCSD(T)": 2.1}, {"member": "e⁻ + SbMe2(NCO) → SbMe2⁻ + NCO (X = NCO, isocyanato)", "ωB97M-V": 2.65, "PBE0-D3(BJ)": 2.71, "r²SCAN-D4": 2.64, "B2GP-PLYP-D3(BJ)": 2.84, "CCSD(T)": 2.67}, {"member": "e⁻ + SbMe2(NHMe) → SbMe2⁻ + NHMe (X = NHMe, methylamido)", "ωB97M-V": 1.64, "PBE0-D3(BJ)": 1.6, "r²SCAN-D4": 1.5, "B2GP-PLYP-D3(BJ)": 1.68, "CCSD(T)": 1.64}, {"member": "e⁻ + SbMe2(NHtBu) → SbMe2⁻ + NHtBu (X = NHtBu, tert-butylamido)", "ωB97M-V": 1.71, "PBE0-D3(BJ)": 1.67, "r²SCAN-D4": 1.56, "B2GP-PLYP-D3(BJ)": 1.76, "CCSD(T)": 1.7}, {"member": "e⁻ + SbMe2(NEtMe) → SbMe2⁻ + NEtMe (X = NEtMe, ethylmethylamido)", "ωB97M-V": 1.35, "PBE0-D3(BJ)": 1.31, "r²SCAN-D4": 1.19, "B2GP-PLYP-D3(BJ)": 1.43, "CCSD(T)": 1.38}, {"member": "e⁻ + SbMe2(NEt2) → SbMe2⁻ + NEt2 (X = NEt2, diethylamido)", "ωB97M-V": 1.34, "PBE0-D3(BJ)": 1.29, "r²SCAN-D4": 1.16, "B2GP-PLYP-D3(BJ)": 1.42, "CCSD(T)": 1.37}, {"member": "e⁻ + SbMe2(NiPr2) → SbMe2⁻ + NiPr2 (X = NiPr2, diisopropylamido)", "ωB97M-V": 1.35, "PBE0-D3(BJ)": 1.3, "r²SCAN-D4": 1.15, "B2GP-PLYP-D3(BJ)": 1.42}, {"member": "e⁻ + SbMe2(OiPr) → SbMe2⁻ + OiPr (X = OiPr, isopropoxo)", "ωB97M-V": 2.17, "PBE0-D3(BJ)": 2.09, "r²SCAN-D4": 2.09, "B2GP-PLYP-D3(BJ)": 2.28, "CCSD(T)": 2.25}, {"member": "e⁻ + SbMe2(OSiMe3) → SbMe2⁻ + OSiMe3 (X = OSiMe3, trimethylsiloxo)", "ωB97M-V": 2.85, "PBE0-D3(BJ)": 2.79, "r²SCAN-D4": 2.76, "B2GP-PLYP-D3(BJ)": 3.01, "CCSD(T)": 2.94}, {"member": "e⁻ + SbMe2(SMe) → SbMe2⁻ + SMe (X = SMe, methanethiolato)", "ωB97M-V": 1.67, "PBE0-D3(BJ)": 1.74, "r²SCAN-D4": 1.69, "B2GP-PLYP-D3(BJ)": 1.73, "CCSD(T)": 1.64}], "agreement": {"margin": 0.05, "all methods": {"on_each_member's_sign": {"agree": 14, "disagree": 0}, "on_each_pair's_order": {"agree": 75, "disagree": 1, "too_close_to_tell": 15}}, "PBE0-D3(BJ) against ωB97M-V": {"on_each_member's_sign": {"agree": 14, "disagree": 0}, "on_each_pair's_order": {"agree": 76, "disagree": 0, "too_close_to_tell": 15}, "mean_difference": -0.025, "mean_absolute_difference_as_percent_of_the_mean_size": 2.5, "mean_absolute_difference_in_changes_between_members_as_percent_of_their_mean_size": 8.5}, "r²SCAN-D4 against ωB97M-V": {"on_each_member's_sign": {"agree": 14, "disagree": 0}, "on_each_pair's_order": {"agree": 75, "disagree": 0, "too_close_to_tell": 16}, "mean_difference": -0.122, "mean_absolute_difference_as_percent_of_the_mean_size": 7.1, "mean_absolute_difference_in_changes_between_members_as_percent_of_their_mean_size": 16.6}, "B2GP-PLYP-D3(BJ) against ωB97M-V": {"on_each_member's_sign": {"agree": 14, "disagree": 0}, "on_each_pair's_order": {"agree": 76, "disagree": 0, "too_close_to_tell": 15}, "mean_difference": 0.0686, "mean_absolute_difference_as_percent_of_the_mean_size": 4.3, "mean_absolute_difference_in_changes_between_members_as_percent_of_their_mean_size": 12.6}, "CCSD(T) against ωB97M-V": {"on_each_member's_sign": {"agree": 13, "disagree": 0}, "on_each_pair's_order": {"agree": 67, "disagree": 0, "too_close_to_tell": 11}, "mean_difference": 0.00462, "mean_absolute_difference_as_percent_of_the_mean_size": 1.9, "mean_absolute_difference_in_changes_between_members_as_percent_of_their_mean_size": 9.6}}}]}